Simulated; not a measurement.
{"step": "Si2H6* → SiH3SiH2* + H*", "face": "δ-Ni₂Si(100)", "about": "Part of a network of reactions for the thermal atomic layer deposition of Ni2Si on itself. The slab was cut from the crystal at rev-vdW-DF2's lattice (a = 5.016, b = 3.715, c = 7.040 Å), and is 6.9 Å thick, with its lowest 44% of atoms held and Ni outermost. In rev-vdW-DF2 it had the lowest surface energy, by only 1 to 3%, of 57 endings of 9 low-index faces that aren't polar, each in its smallest cell, at chemical potentials midway between those of the film's equilibria with its two neighbouring solids. In rev-vdW-DF2's tests of this slab with Cl, CO and an adatom, a finer k-mesh than the energies' moved an energy of adsorption by up to 0.007 eV (0.5%), a wider cell (where the site was the same) by 0.009 eV (0.7%), and more held layers by 0.07 eV (5.0%), where the percentages are of those energies' mean size. The film is taken to be this form of the crystal, though it may grow in another, or be amorphous.", "method": "Plane-wave PAW DFT in our DFT code. rev-vdW-DF2 made the structures and vibrations, from starts that learned potentials proposed, and r²SCAN+rVV10, optB88-vdW and RPBE are single points on those structures. optB88-vdW is close kin to rev-vdW-DF2, so their agreement shows little, and RPBE has no dispersion, so it binds large fragments too weakly. A star marks what is adsorbed. Each fragment is alone in its cell on a clean face, where a film that grows is crowded and rough. Energies are electronic, with no zero-point energy unless they say so. The slab is Ni48Si24, with its lowest 32 atoms held, in a cell of 1.05 nm² by 22.5 Å, with a dipole correction. Its k-mesh is 2×2 shifted for structures and 3×3 for energies, which are extrapolated from a Gaussian smearing of 0.2 eV. Each energy had a search for lower electronic states. rev-vdW-DF2's also tested for a magnet, and the other methods have spin only where it found one. Wavenumbers are with the slab held still, so by the reduced mass the stretch of a bond to one of its atoms is too low, by up to about half where that atom is much the lighter. Reactants and products are each at their lowest found, and apart, from runs that aren't among those timed here. For a metal complex that any cycle doses, a whole silane, H2, O2, O3 and N2O, that is only among the forms in which it lands from the gas. Free molecules and solids were relaxed in rev-vdW-DF2 too, in cells and meshes of their own, and each method has one cutoff for them and the slab. Atoms count as bonded within 1.22 times the sum of their covalent radii plus 0.1 Å, and hollows of different stacking aren't told apart.", "search": "The learned potential PET-MAD began 18 scans and 40 guesses with the bonds half made, and refined the lowest, which it also tried at 24 other places. Another learned potential climbed from 32 copies of the lowest tops. DFT tried 2 of the lowest paths, and a lower one may exist. Moves between sites and conformers are taken to be faster than the step. One calculator jumped between all these structures, which is the likely cause of any warning on its trajectory's energy.", "known_errors": ["Against 15 barriers of small molecules on Ru, Rh, Ir and NiAl, derived from measurements (three are those of functionals that match molecular beams, one of them RPBE), the mean absolute error was 0.41 eV (46% of the mean size) in rev-vdW-DF2, 0.50 (55%) in r²SCAN+rVV10, 0.35 (39%) in optB88-vdW and 0.16 (18%) in RPBE. On average rev-vdW-DF2 put the 7 from the gas 0.56 eV (77%) too low, the 5 splittings on the surface 0.29 eV (31%) too low and the 3 recombinations 0.28 eV (22%) too high. In rev-vdW-DF2, 29 differences between them of over 0.2 eV (0.87 on average) were 58% off, and 86% had the right sign. So rev-vdW-DF2 missed our pass mark (0.2 eV and 25%, with differences under 50% off and 85% right in sign). RPBE met it. Trends between faces are barely tested. No measured case had a halogen, a precursor or a large ligand, or was on Mo or a silicide.", "A random 162 steps were searched again on PET-MAD alone, about three times as hard and from another seed. In rev-vdW-DF2 its top was over 0.1 eV lower (about 14% of a typical barrier) in 24, and that much higher in 11. Only 10 of the lower ones were converged saddles that lead to the products, and those were at most 0.5 eV lower.", "As a test of the program alone, VASP made r²SCAN+rVV10 single points on the same structures for 1099 steps of smaller fragments without spin. Its barriers differed from our DFT code's by a mean 0.004 eV (0.6% of their mean size), and by at most 0.03."], "outcome": "The top is a saddle that was converged on DFT's forces, with a negative curvature along its mode. DFT relaxations from its two sides gave the structures before and after it. Those could stop at 0.05 eV/Å, so either may be a shelf and no true minimum.", "top_above_the_reactants_eV": {"rev-vdW-DF2": 0.02, "r²SCAN+rVV10": 0.01, "optB88-vdW": 0.04, "RPBE": 0.03, "range": "0.03 eV, of values near zero (0.03 eV without RPBE)"}, "top_above_the_free_molecule_eV": {"rev-vdW-DF2": -2.98, "r²SCAN+rVV10": -3.44, "optB88-vdW": -2.67, "RPBE": -2.03, "range": "1.41 eV, 51% of their mean size (0.77 eV without RPBE)", "signs": "agree"}, "reaction_energy_eV": {"rev-vdW-DF2": -0.13, "r²SCAN+rVV10": -0.14, "optB88-vdW": -0.1, "RPBE": -0.1, "range": "0.04 eV, 34% of their mean size (0.04 eV without RPBE)", "signs": "agree"}, "rates": {"about": "By transition-state theory, at kT/h over the highest in free energy of the top and the two sides, with no tunnelling, diffusion or count of equivalent paths. Where two fragments meet, a constant is per site, and is to be multiplied by both coverages. The adsorbate's atoms vibrate harmonically on a rigid slab, with imaginary modes and those under 50 cm⁻¹ raised to that, which understates the entropy of what is loosely bound.", "°C": [200, 300, 400], "forward": {"rev-vdW-DF2_zero_point_change_to_the_top_eV": -0.04, "rev-vdW-DF2_prefactor_over_the_top_at_300_°C_per_s": "8.3e+12", "log10_rate_constant_per_s": {"rev-vdW-DF2": [13.0, 13.1, 13.1], "r²SCAN+rVV10": [13.0, 13.1, 13.1], "optB88-vdW": [12.9, 12.9, 13.0], "RPBE": [12.9, 13.0, 13.0], "range": [0.1, 0.2, 0.1], "range_without_RPBE": [0.1, 0.2, 0.1]}}, "backward": {"rev-vdW-DF2_zero_point_change_to_the_top_eV": -0.05, "rev-vdW-DF2_prefactor_over_the_top_at_300_°C_per_s": "3.9e+12", "log10_rate_constant_per_s": {"rev-vdW-DF2": [11.4, 11.7, 11.9], "r²SCAN+rVV10": [11.4, 11.7, 11.9], "optB88-vdW": [11.7, 11.9, 12.0], "RPBE": [11.8, 11.9, 12.1], "range": [0.4, 0.2, 0.2], "range_without_RPBE": [0.3, 0.2, 0.1]}}, "from_the_gas": {"about": "Of an ideal gas that is trapped at every collision, and then either leaves or takes this step, on 15 sites a nm².", "collisions_per_site_and_s_at_10_Pa": [10000.0, 9300.0, 8600.0], "log10_chance_per_collision": {"rev-vdW-DF2": [0.0, 0.0, 0.0], "r²SCAN+rVV10": [0.0, 0.0, 0.0], "optB88-vdW": [0.0, 0.0, 0.0], "RPBE": [0.0, 0.0, 0.0], "range": [0.0, 0.0, 0.0], "range_without_RPBE": [0.0, 0.0, 0.0]}}}, "in_rev-vdW-DF2": {"apart": {"Si2H6*": "Si to 2 Ni (×2); H to 1 Ni (×4)", "H*": "H to 2 Ni", "SiH3SiH2*": "Si to 3 Ni and 1 Si; H to 1 Ni (×2); Si to 2 Ni"}, "along_the_path": {"before": {"eV_against_the_top_on_the_structures_mesh": -0.02, "parting_Si5–H7_Å": 1.78, "bonded": "Si to 2 Ni (×2); H to 1 Ni (×4)"}, "top": {"eV_against_the_top_on_the_structures_mesh": 0.0, "parting_Si5–H7_Å": 2.08, "bonded": "Si to 2 Ni (×2); H to 1 Ni (×4)"}, "after": {"eV_against_the_top_on_the_structures_mesh": -0.02, "parting_Si5–H7_Å": 2.43, "bonded": "Si to 2 Ni (×2); H to 1 Ni (×3); H to 1 Ni and 1 Si"}}, "at_the_top": {"bonds_to_the_slab_Å": {"Si1–Ni(s)": [2.29, 2.35], "H3–Ni(s)": [1.56], "H4–Ni(s)": [1.56], "Si5–Ni(s)": [2.29, 2.31], "H7–Ni(s)": [1.53], "H8–Ni(s)": [1.59]}, "own_bonds_Å": {"Si1–H2": 1.5, "Si1–H3": 1.75, "Si1–H4": 1.77, "Si1–Si5": 2.37, "Si5–H6": 1.5, "Si5–H8": 1.71}, "bader_charge_e": -0.01, "bader_charges_e": {"Si1": 1.42, "H2": -0.63, "H3": -0.41, "H4": -0.38, "Si5": 1.31, "H6": -0.63, "H7": -0.22, "H8": -0.46}, "work_function_eV": {"clean": 4.95, "with_it": 4.82}, "d_band_centre_of_the_bonded_atoms_when_clean_eV": -1.48, "largest_move_of_a_slab_atom_Å": 0.4, "wavenumbers_cm-1": "397i 148 179 217 274 305 390 396 408 422 442 592 633 654 677 870 977 1087 1568 1616 1644 1720 2114 2121", "structure_Å": "Si1 0.00 0.00 1.69; H2 0.67 -0.32 2.99; H3 -0.86 -1.52 1.61; H4 1.40 0.92 1.12; Si5 -1.71 1.64 1.65; H6 -2.00 2.40 2.91; H7 -0.73 3.33 0.92; H8 -3.13 0.70 1.63; Ni(s) 1.19 0.32 -0.31; Ni(s) -0.56 -1.52 0.07; Ni(s) -1.45 2.80 -0.32; Ni(s) -3.21 0.98 0.07"}}, "doubts": ["Some of these results are doubtful; see the notes after them."], "notes_on_the_results": {"doubts": ["On PET-MAD the molecule broke as it landed in 20 of 40 tries, so it probably also has a faster way to split than this one."]}, "run_times": ["a search for a fragment's poses with the learned potential PET-MAD (80 atoms): 359 s on 16 vCPUs (AMD EPYC).", "a search for a step's saddles with the learned potential PET-MAD (80 atoms): 597 s on 16 vCPUs (AMD EPYC).", "rev-vdW-DF2 search for a saddle and its ends in our DFT code, with the learned potential PET-MAD choosing the steps (80 atoms): 223 s on 16 vCPUs (AMD EPYC).", "rev-vdW-DF2 relaxation of a slab in our DFT code (72 atoms): 23 s on 16 vCPUs (AMD EPYC).", "rev-vdW-DF2 single point on a slab in our DFT code, with a search for lower electronic states, 3 runs (72 to 80 atoms): 21 to 253 s each on 16 vCPUs (AMD EPYC).", "r²SCAN+rVV10 single point on a slab in our DFT code, with a search for lower electronic states, 2 runs (72 to 80 atoms): 89 to 144 s each on 16 vCPUs (AMD EPYC).", "optB88-vdW single point on a slab in our DFT code, with a search for lower electronic states, 2 runs (72 to 80 atoms): 32 to 34 s each on 16 vCPUs (AMD EPYC).", "RPBE single point on a slab in our DFT code, with a search for lower electronic states, 2 runs (72 to 80 atoms): 26 to 56 s each on 16 vCPUs (AMD EPYC, Intel Xeon).", "searches for saddles and their ends with a learned potential, and not DFT (80 atoms): 25 s on one shared H100.", "rev-vdW-DF2 force constants of an adsorbate by finite differences in our DFT code, 2 runs (80 atoms): 220 to 253 s each on 16 vCPUs (AMD EPYC)."]}